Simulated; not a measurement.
{"formula": "RuIrSb6", "space_group": "C2/m", "property": "Mössbauer parameters", "of": {"nucleus": "99Ru"}, "method": {"name": "r²SCAN+rVV10", "program": "dft", "known_error": "In our tests its isomer shifts missed 11 measured ones by 0.06 mm/s on average, of a range of 1.9."}, "notes": ["The parameters are for atoms at rest. Velocities are for the γ ray of 89.4 keV. The coupling is eQVzz, for the excited level's tabulated quadrupole moment Q of +231 mb (Stone, IAEA, INDC(NDS)-0833, 2021).", "The isomer shift is against Ru metal, from the density at the nucleus by a straight line that is fitted to the measured shifts of 11 sites. Four of those are complex ions, which we calculated in salts of our own choice. We haven't compared this nucleus's calculated couplings with measured ones.", "Spin–orbit coupling is left out, which can move the gradients at and beside Ir and Sb. In our tests it moved some heavy elements' by next to nothing, and Bi's in Bi₂Se₃ by over half."], "values": {"sites": {"Ru": {"isomer_shift_mm_per_s": -0.47, "quadrupole_coupling_mm_per_s": 0.31, "Vzz_1e21_V_per_m2": 4.0, "asymmetry": 0.14, "Vzz_axis": "at 60° to its shortest bond (to Sb)"}}}, "structure": {"cell": {"a": 13.116, "b": 9.285, "c": 9.287, "beta": 134.86}, "sites": [["Ru", "4e", 0.25, 0.25, 0], ["Ir", "4f", 0.25, 0.25, 0.5], ["Sb", "4i", 0.1584, 0, 0.5046], ["Sb", "4i", 0.1605, 0, 0.8166], ["Sb", "8j", 0.0019, 0.3452, 0.6613], ["Sb", "8j", 0.1546, 0.1598, 0.1532]], "relaxed_in": "r²SCAN+rVV10", "starting_structure": "a calculated one from the Alexandria database"}, "ground_state": {"method": "r²SCAN+rVV10", "program": "dft", "energy_above_hull_meV_per_atom": 43, "magnetic_order": "none"}, "notes_on_the_results": {"notes": ["By Löwdin's projections, Ru's d orbitals hold 7.66 electrons, and dxy + dx²−y² − (dxz + dyz)/2 − dz² is −0.03, with z along the axis of Vzz. These counts move charge from anions to cations, so they compare only between sites with like neighbours, and to about 0.03 electron. A positive imbalance makes Vzz more positive, but uneven p orbitals, which aren't counted, often outweigh it."]}, "run_times": {"this_property": ["r²SCAN+rVV10 single point with electric field gradients, 2 runs (16 atoms): 24 s (6×6×6 k-mesh) and 39 s (500 k-points) on 16 vCPUs (AMD EPYC).", "r²SCAN+rVV10 single point (16 atoms, 6×6×6 k-mesh): 32 s on 16 vCPUs (AMD EPYC).", "Together these used 25 vCPU-minutes."]}}